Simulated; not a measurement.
{"formula": "Cd4TeSe2S", "space_group": "I-42m", "property": "point defect", "of": {"defect": "N on S's site"}, "method": {"name": "r²SCAN+rVV10 supercell at one k-point, searched from several starting structures in PBEsol, corrected for its size, and set against HSE06's band edges", "program": "VASP 6.6.1, with our DFT code for the band edges and the permittivity, and pydefect 0.10.1 for the correction", "known_error": "Twenty-four acceptors' levels were 0.26 eV from measured ones on average, and mostly too deep; formation energies were 0.5 eV off for Schottky and Frenkel pairs, nearly all in halides, and a like calculation of neutral oxygen vacancies was 0.8 eV off."}, "notes": ["Charges from +3 to −1 were calculated, in a supercell of 48 atoms whose images lie 11.5 Å apart. There, at one mean-value k-point, away from Γ, VASP relaxed 14 defect structures with PBEsol, and then, with r²SCAN+rVV10, the best at each charge that the defect held. A relaxation stops, often at its first step in the second functional, once it is predicted to gain under 4 meV more in the first or 8 meV in the second, and that gain is counted. One that runs out of steps may have up to 50 meV left. The size correction (after Kumagai and Oba) uses a static permittivity of 10.0.", "Only the nearest neighbours are listed, so longer bonds may be left out.", "The remaining notes are on the crystal's structure and ground state.", "Without spin–orbit coupling, a narrow gap in r²SCAN+rVV10 of a compound of Sb, Te, Hg or Tl can be too wide as well as too narrow.", "With spin–orbit coupling a gap in r²SCAN+rVV10 is usually too narrow, so it needn't be nearer the real one than the gap without."], "caution": "Some of these results are doubtful; see the notes after them.", "values": {"stable_charges": null, "transition_levels": null, "formation_energy_with_fermi_level_at_valence_band_top_eV": null, "formation_energy_with_fermi_level_in_mid_gap_eV": null}, "structure": {"cell": {"a": 6.148, "c": 12.239}, "sites": [["Cd", "8i", 0.2318, 0.2318, 0.6266], ["Te", "2a", 0, 0, 0], ["Se", "4d", 0, 0.5, 0.25], ["S", "2b", 0, 0, 0.5]], "relaxed_in": "r²SCAN+rVV10", "starting_structure": "a calculated one from the Alexandria database"}, "ground_state": {"method": "r²SCAN+rVV10", "program": "our DFT code", "energy_above_hull_meV_per_atom": 11, "magnetic_order": "none"}, "notes_on_the_results": {"notes": ["The band edges are HSE06's, by our DFT code, 1.6 eV apart. Aligned by the mean electrostatic potential, HSE06's valence-band top lies 0.26 eV below r²SCAN+rVV10's, and its conduction-band bottom 0.22 eV above r²SCAN+rVV10's, whose gap is 1.07 eV with the supercell's settings. These values leave out spin–orbit coupling, which narrows the ground state's gap by 0.12 eV. Unless it is said below, a deep level stays put while those edges move, so its depth changes by that edge's shift.", "The defect's levels aren't settled, since at a charge of +3 the whole cell rearranged. Started from the same rearrangement, the perfect supercell gains nothing that matters in PBEsol, so the rearrangement is the defect's own, and reaches too far for this cell.", "The study goes on without counting those runs of the defect, so none of the numbers below is settled. That leaves no calculated state at a charge of +3, though one there may be stable. It may lie far lower, so any formation energy below may be far too high, and any charge beyond those that were calculated is a guess. As the Fermi level rises through the gap, the defect's charge goes from 0 to −1. (0/−1) lies 0.11 eV above the valence-band top and 1.45 eV below the conduction-band bottom. At a charge of 0 the hole has a wide orbital made of the band's own states, so that hole's energy is counted from the valence-band top, and moves with it from r²SCAN to HSE06.", "At a charge of −1, it has 4 Cd at 2.17 Å, where S had 4 Cd at 2.54 Å. At a charge of 0, with one unpaired electron, it has 4 Cd at 2.18 Å, where S had 4 Cd at 2.54 Å.", "Formation energy, not settled: 2.74 eV with the Fermi level in mid-gap (3.41 eV at the valence-band top and 1.96 eV at the conduction-band bottom), under the conditions of growth that favour the defect most, with chemical potentials, counted from the elements at 0 K, of −1.03 eV for N and −1.57 eV for S, in equilibrium with elemental Cd, N₂ gas at 1000 K and 1 bar and solid CdS from the Materials Project. These energies put the crystal 11 meV per atom above its competing phases of other formulas, which is within the functional's error, so it is taken as level with them, which narrows the chemical potentials' range or fixes them.", "At a charge of +3 and +1 at least one starting structure didn't settle, or rearranged the whole cell, and is left out.", "These further numbers aren't settled. A state at a charge of +3 isn't counted, since the whole cell rearranged. If it is counted, then by r²SCAN+rVV10's own states, at +3, +1, 0 and −1, the uncounted state at a charge of +3 misses being stable by 1.83 eV."]}, "run_times": {"this_property": ["Our DFT code, r²SCAN single point, 2 runs (8 atoms): 5 s (36 k-points) and 15 s (200 k-points) on 4 vCPUs (AMD EPYC).", "Our DFT code, r²SCAN single point with band energies, 2 runs (8 atoms, 36 k-points): 4 s (bands at 3 k-points) and 19 s (bands at 49 k-points) on 4 vCPUs.", "Our DFT code, HSE06 single point (8 atoms, 75 k-points): 49 s on 16 vCPUs (AMD EPYC).", "Our DFT code, r²SCAN single point with band energies (8 atoms, 75 k-points, bands at 4 k-points): 10 s on 4 vCPUs (AMD EPYC).", "Our DFT code, r²SCAN DFPT Γ-point phonons, permittivity and Born charges with their ground state (8 atoms, 5×5×5 k-mesh, 7×7×7 k-mesh for the density and further k-points of its own for the field's response): 66 s on 16 vCPUs (AMD EPYC).", "pydefect, finite-size charge corrections, 19 runs: 2 to 3 s each on 4 vCPUs (AMD EPYC), summing to 40 s.", "Its runs, timed or not, include those on the perfect crystal, and any on an element, but not those behind its hull of competing phases."]}}